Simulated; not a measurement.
{"formula": "NaSn5", "space_group": "P-42_1m", "property": "orbital make-up of the electronic states", "method": {"name": "r²SCAN, with Löwdin's projections of the states", "program": "our DFT code", "known_error": "In our tests on 61 crystals, our DFT code and VASP agreed within 0.05 eV on a centre and 1 point on a share nine times in ten, but another choice of orbitals often changes a share by 10 to 60% of itself, and typically moves a centre by 0.1 eV, or by 0.3 for an early metal's d and 0.7 for a metal's p."}, "notes": ["Our DFT code projects the states on free atoms' orbitals, made orthogonal by Löwdin's method, and our own script averages over energy, so counts and shares are approximate.", "A shell's centre is the mean energy of the middle 80% of its filled states, over all its element's atoms, and its marks are the means around their 10% and 90% points. Its count includes its share of the bonds, so a formally empty shell has one too.", "Energies are from the Fermi level, and states are counted down to −17 eV. A shell may have gaps between its marks, so its centre is a mean and needn't be a level. Weight in a distant band can pull a mark far out, and the centre too.", "Densities of states are of both spins, and are converged to about 5%, except beside narrow peaks and in dips. Those at the Fermi level are averaged over about 0.1 eV, so beside a steep edge they take in its tail.", "The rest of the states lies in shells that aren't named, such as most elements' outer s, or in no orbital, as between the atoms. Most metals' empty p shells aren't projected on, so their neighbours' counts and shares take in part of that weight.", "These states are calculated without spin–orbit coupling, which would split Sn 5p.", "The remaining notes are on the crystal's structure and ground state.", "r²SCAN puts grey tin, the reference for Sn, about 0.1 eV per atom too far below white tin, the metal (against the real difference in Mehl et al., arXiv:2010.07168). So a metal's formation energy can be about 0.1 eV too high for each Sn atom, as our fit to measured intermetallics also finds, with a wide scatter. That changes its energy above the hull only where elemental Sn is a competing phase."], "structure": {"cell": {"a": 6.341, "c": 8.968}, "sites": [["Na", "2c", 0, 0.5, 0.2152], ["Sn", "2a", 0, 0, 0], ["Sn", "4e", 0.1574, 0.6574, 0.8207], ["Sn", "4e", 0.243, 0.743, 0.5077]], "relaxed_in": "r²SCAN", "starting_structure": "a calculated one from the Materials Project"}, "values": {"filled_shells": {"Sn 5s": {"electrons_per_atom": 1.5, "centre_eV": -7.41, "lower_mark_eV": -9.9, "upper_mark_eV": -3.5}, "Sn 5p": {"electrons_per_atom": 2.6, "centre_eV": -2.9, "lower_mark_eV": -7.6, "upper_mark_eV": -1.0}}, "states_at_the_fermi_level_per_eV_per_atom": 0.16, "mean_states_per_eV_per_atom_in_ranges_from_the_fermi_level": {"−1.5 to 0 eV": 0.39, "−0.3 to 0 eV": 0.17, "0 to 0.3 eV": 0.19, "0 to 1.5 eV": 0.39}, "shares_at_the_fermi_level_percent": {"Sn 5p": 78, "Sn 5s": 18, "the rest": 4}, "states_at_the_fermi_level_per_eV_per_atom_of_its_element": {"Sn 5s": 0.035, "Sn 5p": 0.15}}, "ground_state": {"method": "r²SCAN", "program": "our DFT code", "energy_above_hull_meV_per_atom": 26, "magnetic_order": "none"}, "notes_on_the_results": {"notes": ["Within 1.5 eV of the Fermi level the density of states, per eV and atom and averaged over about 0.1 eV, is highest (0.77) at −1.20 eV. Within 1.5 eV of the Fermi level it is lowest (0.15) at −0.25 eV."]}, "run_times": {"this_property": ["Our DFT code, r²SCAN single point with density of states (12 atoms, 144 k-points, 968-point k-mesh for the density of states): 42 s on 16 vCPUs (AMD EPYC)."]}}